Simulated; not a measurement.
{"formula": "NiZn", "space_group": "P4/mmm", "property": "Seebeck coefficient against doping and temperature", "of": {"carriers": "electrons"}, "method": {"name": "Boltzmann equation at a constant relaxation time, on HSE06's bands with spin–orbit coupling, as our own script fitted them to its levels and r²SCAN's", "program": "The DFT code and BoltzTraP2 26.3.1", "known_error": "In our tests on five undoped semimetals at 300 K, it had the wrong sign in two, and missed the measured coefficients by 8 to 79 μV/K, while it gave another, Fe₂VAl, a false gap of about 1 eV. In later tests with the DFT code on ScAs and WSi₂, whose bands overlap by over 1 eV, it had the right signs, and missed their small coefficients by up to 7 μV/K. Our only test on a doped crystal whose bands overlap by over 0.1 eV in r²SCAN was Cu₃SbSe₄, which is really a semiconductor, and there it missed measured coefficients by up to 370 μV/K."}, "notes": ["Each mass is that of one parabolic band with as many electrons and the same conductivity or Seebeck coefficient. Those are of the electrons alone, and count the undoped crystal's own among them. The Seebeck mass is null where no such band was found.", "The values without an axis are for grains of all orientations side by side.", "While one sign of carrier conducts, the coefficient depends on how the relaxation time changes with energy, and not on its length. The second set of values has scattering in proportion to the density of states, which in doped crystals missed measurements by more, nearly always falling short, and sometimes had the wrong sign. Among undoped semimetals it had the measured sign in CoSi, NbP, NbAs, TaAs and ScAs, but on r²SCAN's bands not in Fe₂VAl.", "Doping only moves the Fermi level in the static crystal's bands, which is crude at 10²¹ per cm³. Phonon drag and polarons are left out, and whether the crystal can be so doped or so heated isn't calculated."], "caution": "Some of these results are doubtful; see the notes after them.", "structure": {"cell": {"a": 2.692, "c": 3.192}, "sites": [["Ni", "1a", 0, 0, 0], ["Zn", "1d", 0.5, 0.5, 0.5]], "relaxed_in": "r²SCAN", "starting_structure": "a measured one from the Crystallography Open Database"}, "values": {"seebeck_coefficient_microvolt_per_K": null}, "ground_state": {"method": "r²SCAN", "program": "dft", "energy_above_hull_meV_per_atom": 0, "magnetic_order": "none"}, "notes_on_the_results": {"notes": ["The fit to HSE06's levels misses by more than our check allows. The interpolation misses further points by about 32 meV, which is more than our check allows. So the figures are only a guide, and aren't counted as this crystal's values.", "The bands are r²SCAN's, corrected by a fit to HSE06's own levels at 90 k-points. Near the edges the fit misses a point that is left out of it by about 148 meV, on average.", "The bands have an overlap of 7.67 eV, against an overlap of 6.50 eV in r²SCAN with spin–orbit coupling. A narrow gap or an overlap can change much with the method, and these results with it.", "Within 0.3 eV of their bottom, the conduction bands have minima at Z (one valley). Valleys with a barrier of under 15 meV between them count as one.", "BoltzTraP2 interpolated the bands from 688 k-points that symmetry leaves distinct, and misses further points in and around the overlap by about 32 meV.", "If the real crystal has a gap, even HSE06 may leave it too narrow or closed, since the structure was relaxed without one, which can move the bonds that set it.", "The undoped crystal's own electrons and holes change the coefficient by 10 μV/K or more up to 10²¹ per cm³ at 300 K, up to 10²¹ at 600 K and up to 10²¹ at 900 K, and the second set's often at heavier doping and lower temperature too. Those values hang on the overlap, and on giving electrons and holes the same relaxation time.", "The undoped values hang on the overlap, and the coefficient above all on the assumption that electrons and holes have the same relaxation time.", "The highest power factor is sought among the dopings of 10¹⁷ to 10²¹ per cm³ that give the coefficient the carriers' own sign, and leave the Fermi level within 0.5 eV of the overlap. At 300, 600 and 900 K it is still rising at one of those limits. At 300, 600 and 900 K its coefficient is under 100 μV/K in size, so the carriers' own conduction of heat would leave a poor thermoelectric.", "The remaining notes are on the crystal's structure and ground state.", "Its volume ends 5% smaller than in the measured structure from which it began, which is beyond the usual error."]}, "run_times": {"this_property": ["r²SCAN+SOC single point with band energies, 6 runs (2 atoms, 2,178 k-points): from 14 s (bands at 63 k-points) to 25 s (bands at 286 k-points) on 4 vCPUs, summing to 1.9 min.", "Gaussian-process model of a hybrid's correction to the bands, 4 runs: 1 s each on 4 vCPUs (AMD EPYC), summing to 4 s.", "HSE06+SOC single point with band energies, 2 runs (2 atoms, 384 k-points, light settings): 87 s (bands at 8 k-points) and 4.0 min (bands at 28 k-points) on 16 vCPUs (AMD EPYC).", "BoltzTraP2, band interpolation and Boltzmann transport (2 atoms, 10 bands, 688 irreducible k-points): 27 s on 4 vCPUs (AMD EPYC).", "BoltzTraP2, band interpolation and search for valleys (2 atoms, 10 bands, 688 irreducible k-points): 13 s on 4 vCPUs (AMD EPYC).", "Together these used 97 vCPU-minutes."]}}